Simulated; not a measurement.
{"formula": "Sr2Rh2Al3", "space_group": "C2/m", "property": "Bader charges", "method": {"name": "r²SCAN, with Bader's analysis of the density", "program": "our DFT code", "known_error": "In our tests on over 100 crystals, our DFT code's and VASP's mean charges of an element differed by 0.01 e in the median, and by about 0.3 e at most, in perchlorates, where our DFT code's match a calculation with all the electrons."}, "notes": ["Sites are numbered by element in the order of the structure's list, and are given only where an element's atoms differ by 0.05 e or more.", "A Bader charge is not an oxidation state: in a salt it's usually smaller, and in an alloy it also counts how the atoms share the space.", "Our own script averages the atoms' charges, and gives any maximum of the density on a bond between two like atoms of a non-metal or metalloid to those atoms.", "Electrons between the atoms, as in an electride, count as an atom's unless the density has a maximum there."], "values": {"mean_charges_e": {"Sr": 1.29, "Rh": -2.91, "Al": 1.08}, "charges_of_unlike_sites_e": {"Al1": 1.2, "Al2": 1.02}, "mean_basin_volumes_Å3": {"Sr": 20.3, "Rh": 34.0, "Al": 14.7}}, "structure": {"cell": {"a": 11.454, "b": 4.04, "c": 7.605, "beta": 119.79}, "sites": [["Sr", "4i", 0.364, 0, 0.2353], ["Rh", "4i", 0.3741, 0, 0.7897], ["Al", "2a", 0, 0, 0], ["Al", "4i", 0.1598, 0, 0.4317]], "relaxed_in": "r²SCAN", "starting_structure": "a calculated one from the Alexandria database"}, "ground_state": {"method": "r²SCAN", "program": "our DFT code", "energy_above_hull_meV_per_atom": 74, "magnetic_order": "none"}, "run_times": {"this_property": ["Our DFT code, r²SCAN single point with Bader charges (7 atoms, 672 k-points): 10 s on 16 vCPUs (AMD EPYC)."]}}